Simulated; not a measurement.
{"material": "TiAl on Ge(111)", "family": "metallic compounds on silicon and germanium", "design": {"semiconductor": "Ge", "face": "(111)", "contact": "TiAl"}, "name": "TiAl on Ge(111)", "semiconductor": "Ge", "semiconductor_face": "(111)", "contact": "TiAl", "contact_structure": "L1₀", "contact_space_group": "P4/mmm", "spin": "none, so any magnetic order is left out", "terminating_element": null, "segregated_element": null, "method": "Periodic cells of alternating semiconductor and contact, each with two interfaces and its own orientation of the contact, which takes the strain. The learned potential PET-MAD chose each cell's endings and arrangement. Our DFT code then relaxed all but the semiconductor's middle in r²SCAN (PAW, 480 eV). A barrier joins r²SCAN's Fermi level to the bulk's HSE06 band edges through the electrostatic potential in that middle, with spin–orbit coupling in the valence edge. It and the interface energy are means of the cell's two interfaces. The interface energy is against the bulk semiconductor and the strained contact, whose strain energy is the learned potential's, at the chemical potentials given, and against the pure element for any added atoms. A relaxation has settled once its forces are under 0.12 eV/Å and the next step promises under 0.03 eV, or once they are under 0.35 eV/Å and two steps have gained under 0.03 eV.", "check_against_measurements": {"summary": "This method failed its comparison with measurements on such contacts. Against published barriers of 12 compound contacts on Si and Ge, half of them sputtered nitrides and most with one reading, it was 0.30 eV off (root mean square). The difference between two contacts was 0.36 eV off, which is worse than the 0.26 eV of predicting none, and had the right sign in only 7 of 18 pairs that differ by 0.2 eV or more. Three of the nitrides, including the worst miss, had an amorphous layer at the interface, which the calculation lacks, but it fails without them too. SiGe and interface energies are unchecked. So these values are this method's, and aren't known to be a real contact's.", "properties": {}}, "known_limit": "In the comparison with measurements, six of the seven contacts on Ge whose electron barriers were calculated under 0.35 eV measure 0.49 to 0.60 eV. So a low calculated electron barrier on Ge, or a high one for holes, is probably not a real contact's.", "notes": ["every interface is clean and at 0 K; the search lets the outer 3 to 4 Å of each crystal mix, which for a reactive metal can take up most or all of the contact, as that may be only 11 Å thick", "the search is short and can miss the lowest arrangement, and the barriers have no image lowering or band bending", "the k-mesh is shifted to leave out the zone's centre, so states at a band's very edge aren't sampled; a negative barrier means that the Fermi level lies in the band, and its size is rough", "VASP supplied the band edges' small steps from the k-mesh to the true extrema, and the spin–orbit shift"], "caution": "Some of these results are doubtful; see the notes after them.", "electron_barrier_eV": 0.5, "hole_barrier_eV": 0.15, "hse06_band_gap_eV": 0.65, "interface_energy_J_per_m2": 0.26, "values_are": "means over the cells", "cells_without_a_result": 0, "barrier_standard_error_eV": 0.08, "barrier_standard_error_is": "from the 0.14 eV by which such a contact's cells usually scatter", "chemical_potentials_against_the_elements_eV": {"Ge": 0.0, "Ti": -0.45, "Al": -0.45}, "cells": [{"contact_face": "(110)", "contact_strains_percent": [-1.1, -1.3], "area_angstrom2": 111.6, "formula": "Al41Ge115Ti50", "electron_barrier_eV": 0.62, "hole_barrier_eV": 0.03, "interface_energy_J_per_m2": 0.33, "k_mesh": [4, 2, 1], "largest_force_eV_per_angstrom": 0.085, "relaxation_settled": true, "thickest_mixed_layer_angstrom": 0.3, "contact_atoms": 91, "contact_atoms_over_3.6_angstrom_from_the_semiconductors": 51, "structure_from_the_learned_potential": {"lattice_angstrom": [[8.027, 0.0, 0.0], [0.0, 13.902, 0.0], [-2.406, -2.215, 35.758]], "species": ["Ti", "Ti", "Ti", "Ti", "Ti", "Ti", "Ti", "Ti", "Ti", "Ti", "Al", "Al", "Al", "Al", "Al", "Al", "Al", "Al", "Al", "Al", "Ti", "Ti", "Ti", "Ti", "Ti", "Ti", "Ti", "Ti", "Ti", "Ti", "Ge", "Ge", "Ge", "Ge", "Ge", "Ge", "Ge", "Ge", "Ge", "Ge", "Ge", "Ge", "Ge", "Ge", "Ge", "Ge", "Ge", "Ge", "Ge", "Ge", "Ge", "Ge", "Ge", "Ge", "Ge", "Ge", "Ge", "Ge", "Ge", "Ge", "Ge", "Ge", "Ge", "Ge", "Ge", "Ge", "Ge", "Ge", "Ge", "Ge", "Ge", "Ge", "Ge", "Ge", "Ge", "Ge", "Ge", "Ge", "Ge", "Ge", "Ge", "Ge", "Ge", "Ge", "Ge", "Ge", "Ge", "Ge", "Ge", "Ge", "Ge", "Ge", "Ge", "Ge", "Ge", "Ge", "Ge", "Ge", "Ge", "Ge", "Ge", "Ge", "Ge", "Ge", "Ge", "Ge", "Ge", "Ge", "Ge", "Ge", "Ge", "Ge", "Ge", "Ge", "Ge", "Ge", "Ge", "Ge", "Ge", "Ge", "Ge", "Ge", "Ge", "Ge", "Ge", "Ge", "Ge", "Ge", "Ge", "Ge", "Ge", "Ge", "Ge", "Ge", "Ge", "Ge", "Al", "Ge", "Ge", "Ge", "Ge", "Ge", "Ge", "Ge", "Ge", "Ge", "Ti", "Ti", "Ti", "Ti", "Ti", "Ti", "Ti", "Ti", "Ti", "Ti", "Al", "Al", "Al", "Al", "Al", "Al", "Al", "Al", "Al", "Al", "Ti", "Ti", "Ti", "Ti", "Ti", "Ti", "Ti", "Ti", "Ti", "Ti", "Al", "Al", "Al", "Al", "Al", "Al", "Al", "Al", "Al", "Al", "Ti", "Ti", "Ti", "Ti", "Ti", "Ti", "Ti", "Ti", "Ti", "Ti", "Al", "Al", "Al", "Al", "Al", "Al", "Al", "Al", "Al", "Al"], "cartesian_positions_angstrom": [[0.396, 11.078, -15.098], [4.409, 11.078, -15.098], [0.396, 2.756, -15.113], [4.409, 2.756, -15.113], [4.416, 5.527, -15.075], [0.403, 5.527, -15.075], [4.417, 8.304, -15.044], [0.404, 8.304, -15.044], [4.406, 13.867, -15.027], [0.392, 13.867, -15.027], [6.418, 4.137, -13.73], [2.405, 4.137, -13.73], [2.404, 9.69, -13.705], [6.417, 9.69, -13.705], [6.434, 6.912, -13.686], [2.42, 6.912, -13.686], [6.41, 1.337, -13.698], [2.397, 1.337, -13.698], [2.395, 12.494, -13.68], [6.408, 12.494, -13.68], [4.394, 11.077, -12.245], [0.381, 11.077, -12.245], [4.394, 2.747, -12.257], [0.381, 2.747, -12.257], [4.439, 5.511, -12.171], [0.426, 5.511, -12.171], [4.439, 8.302, -12.121], [0.426, 8.302, -12.122], [0.379, 13.866, -11.821], [4.392, 13.866, -11.821], [6.4, 12.36, -11.077], [2.387, 12.36, -11.077], [6.403, 1.479, -11.089], [2.39, 1.479, -11.089], [6.483, 6.89, -11.016], [2.47, 6.89, -11.016], [6.407, 4.095, -10.989], [2.394, 4.095, -10.989], [2.393, 9.741, -10.972], [6.407, 9.741, -10.972], [4.087, 13.892, -8.905], [0.074, 13.894, -8.905], [7.803, 6.948, -8.7], [3.79, 6.945, -8.7], [6.068, 3.512, -8.566], [2.054, 3.512, -8.566], [6.09, 10.364, -8.558], [2.074, 10.364, -8.56], [2.071, 1.11, -7.855], [6.082, 1.11, -7.856], [0.062, 11.615, -7.818], [4.074, 11.612, -7.818], [4.039, 4.669, -7.769], [0.025, 4.671, -7.769], [5.839, 8.072, -7.757], [1.827, 8.072, -7.757], [6.02, 8.11, -5.325], [2.007, 8.11, -5.325], [8.027, 11.585, -5.325], [6.02, 1.158, -5.325], [4.013, 11.585, -5.325], [2.007, 1.158, -5.325], [8.027, 4.634, -5.325], [4.013, 4.634, -5.325], [0.0, 9.268, -4.506], [4.013, 9.268, -4.506], [2.007, 12.744, -4.506], [0.0, 2.317, -4.506], [6.02, 12.744, -4.506], [4.013, 2.317, -4.506], [2.007, 5.793, -4.506], [6.02, 5.793, -4.506], [8.027, 9.268, -2.048], [4.013, 9.268, -2.048], [2.007, 12.744, -2.048], [8.027, 2.317, -2.048], [6.02, 12.744, -2.048], [4.013, 2.317, -2.048], [2.007, 5.793, -2.048], [6.02, 5.793, -2.048], [2.007, 10.427, -1.229], [6.02, 10.427, -1.229], [4.013, 13.902, -1.229], [2.007, 3.476, -1.229], [0.0, 13.902, -1.229], [6.02, 3.476, -1.229], [4.013, 6.951, -1.229], [0.0, 6.951, -1.229], [2.007, 10.427, 1.229], [6.02, 10.427, 1.229], [4.013, 13.902, 1.229], [2.007, 3.476, 1.229], [8.027, 13.902, 1.229], [6.02, 3.476, 1.229], [4.013, 6.951, 1.229], [8.027, 6.951, 1.229], [4.013, 11.585, 2.048], [0.0, 11.585, 2.048], [6.02, 1.158, 2.048], [4.013, 4.634, 2.048], [2.007, 1.158, 2.048], [0.0, 4.634, 2.048], [6.02, 8.11, 2.048], [2.007, 8.11, 2.048], [4.013, 11.585, 4.506], [8.027, 11.585, 4.506], [6.02, 1.158, 4.506], [4.013, 4.634, 4.506], [2.007, 1.158, 4.506], [8.027, 4.634, 4.506], [6.02, 8.11, 4.506], [2.007, 8.11, 4.506], [6.02, 12.744, 5.325], [2.007, 12.744, 5.325], [0.0, 2.317, 5.325], [6.02, 5.793, 5.325], [4.013, 2.317, 5.325], [2.007, 5.793, 5.325], [0.0, 9.268, 5.325], [4.013, 9.268, 5.325], [6.004, 12.708, 7.757], [2.011, 12.709, 7.756], [2.002, 5.741, 7.799], [6.016, 5.741, 7.799], [4.01, 9.319, 7.782], [-0.003, 9.333, 7.836], [4.007, 2.375, 7.822], [-0.007, 2.36, 7.824], [-0.005, 6.984, 8.518], [4.008, 6.981, 8.519], [-0.007, 13.857, 8.508], [4.007, 13.88, 8.54], [1.996, 3.463, 8.874], [6.016, 3.463, 8.875], [5.998, 10.481, 8.856], [2.019, 10.482, 8.854], [4.009, 10.234, 10.763], [-0.004, 13.119, 10.899], [4.01, 13.046, 10.921], [-0.003, 7.444, 10.941], [4.01, 1.778, 10.998], [4.01, 7.499, 10.949], [-0.004, 1.804, 11.013], [-0.003, 10.215, 11.04], [4.01, 4.849, 11.029], [-0.003, 4.823, 11.037], [2.017, 3.318, 11.741], [6.003, 3.318, 11.742], [6.032, 11.631, 11.987], [1.987, 11.632, 11.987], [6.023, 8.853, 12.118], [1.997, 8.852, 12.12], [2.001, 0.52, 12.184], [6.019, 0.52, 12.184], [6.02, 6.097, 12.214], [2.0, 6.097, 12.214], [4.009, 10.272, 13.541], [4.01, 1.935, 13.617], [-0.004, 1.935, 13.622], [4.01, 4.681, 13.626], [-0.004, 4.68, 13.63], [4.009, 13.029, 13.626], [-0.005, 10.265, 13.638], [-0.005, 13.026, 13.633], [4.009, 7.484, 13.668], [-0.004, 7.486, 13.678], [6.018, 3.309, 14.954], [2.005, 3.309, 14.954], [6.007, 11.649, 14.97], [2.014, 11.649, 14.971], [6.006, 8.876, 15.008], [2.016, 8.876, 15.008], [6.018, 0.515, 15.03], [2.004, 0.515, 15.03], [2.005, 6.102, 15.054], [6.018, 6.101, 15.054], [-0.004, 10.268, 16.424], [4.01, 10.269, 16.416], [-0.004, 13.027, 16.425], [4.01, 13.032, 16.428], [-0.003, 1.928, 16.411], [4.01, 1.928, 16.409], [-0.002, 4.695, 16.428], [4.011, 4.694, 16.426], [-0.003, 7.49, 16.448], [4.011, 7.485, 16.45], [2.004, 11.652, 17.85], [6.015, 11.652, 17.85], [2.004, 0.528, 17.836], [6.018, 0.528, 17.836], [2.006, 3.31, 17.823], [6.019, 3.31, 17.823], [2.006, 6.091, 17.868], [6.019, 6.09, 17.868], [2.006, 8.874, 17.844], [6.016, 8.874, 17.844], [-0.005, 10.271, 19.267], [4.008, 10.271, 19.267], [-0.005, 13.033, 19.263], [4.008, 13.034, 19.264], [-0.002, 1.93, 19.239], [4.012, 1.929, 19.239], [0.001, 4.7, 19.265], [4.014, 4.7, 19.265], [-0.002, 7.477, 19.266], [4.012, 7.476, 19.267]]}, "structure_relaxed_in_r2scan": {"lattice_angstrom": [[8.027, 0.0, 0.0], [0.0, 13.902, 0.0], [-2.42, -2.215, 35.714]], "species": ["Ti", "Ti", "Ti", "Ti", "Ti", "Ti", "Ti", "Ti", "Ti", "Ti", "Al", "Al", "Al", "Al", "Al", "Al", "Al", "Al", "Al", "Al", "Ti", "Ti", "Ti", "Ti", "Ti", "Ti", "Ti", "Ti", "Ti", "Ti", "Ge", "Ge", "Ge", "Ge", "Ge", "Ge", "Ge", "Ge", "Ge", "Ge", "Ge", "Ge", "Ge", "Ge", "Ge", "Ge", "Ge", "Ge", "Ge", "Ge", "Ge", "Ge", "Ge", "Ge", "Ge", "Ge", "Ge", "Ge", "Ge", "Ge", "Ge", "Ge", "Ge", "Ge", "Ge", "Ge", "Ge", "Ge", "Ge", "Ge", "Ge", "Ge", "Ge", "Ge", "Ge", "Ge", "Ge", "Ge", "Ge", "Ge", "Ge", "Ge", "Ge", "Ge", "Ge", "Ge", "Ge", "Ge", "Ge", "Ge", "Ge", "Ge", "Ge", "Ge", "Ge", "Ge", "Ge", "Ge", "Ge", "Ge", "Ge", "Ge", "Ge", "Ge", "Ge", "Ge", "Ge", "Ge", "Ge", "Ge", "Ge", "Ge", "Ge", "Ge", "Ge", "Ge", "Ge", "Ge", "Ge", "Ge", "Ge", "Ge", "Ge", "Ge", "Ge", "Ge", "Ge", "Ge", "Ge", "Ge", "Ge", "Ge", "Ge", "Ge", "Ge", "Ge", "Al", "Ge", "Ge", "Ge", "Ge", "Ge", "Ge", "Ge", "Ge", "Ge", "Ti", "Ti", "Ti", "Ti", "Ti", "Ti", "Ti", "Ti", "Ti", "Ti", "Al", "Al", "Al", "Al", "Al", "Al", "Al", "Al", "Al", "Al", "Ti", "Ti", "Ti", "Ti", "Ti", "Ti", "Ti", "Ti", "Ti", "Ti", "Al", "Al", "Al", "Al", "Al", "Al", "Al", "Al", "Al", "Al", "Ti", "Ti", "Ti", "Ti", "Ti", "Ti", "Ti", "Ti", "Ti", "Ti", "Al", "Al", "Al", "Al", "Al", "Al", "Al", "Al", "Al", "Al"], "cartesian_positions_angstrom": [[0.408, 11.076, -15.088], [4.418, 11.076, -15.088], [0.406, 2.769, -15.106], [4.418, 2.769, -15.107], [4.43, 5.541, -15.046], [0.416, 5.541, -15.046], [4.429, 8.308, -15.032], [0.417, 8.308, -15.032], [4.418, 13.868, -14.984], [0.406, 13.869, -14.984], [6.428, 4.142, -13.714], [2.415, 4.142, -13.714], [2.416, 9.696, -13.695], [6.429, 9.696, -13.695], [6.446, 6.922, -13.653], [2.432, 6.922, -13.654], [6.425, 1.348, -13.675], [2.412, 1.348, -13.675], [2.41, 12.5, -13.643], [6.424, 12.5, -13.644], [4.407, 11.077, -12.243], [0.393, 11.077, -12.243], [4.404, 2.758, -12.256], [0.39, 2.758, -12.256], [4.451, 5.53, -12.129], [0.438, 5.53, -12.129], [4.451, 8.305, -12.1], [0.437, 8.304, -12.099], [0.378, 13.866, -11.74], [4.392, 13.866, -11.741], [6.404, 12.368, -11.062], [2.39, 12.368, -11.06], [6.408, 1.477, -11.112], [2.394, 1.477, -11.112], [6.468, 6.899, -10.967], [2.455, 6.898, -10.966], [6.421, 4.094, -10.987], [2.408, 4.094, -10.988], [2.414, 9.739, -10.972], [6.426, 9.739, -10.972], [4.078, 13.896, -8.888], [0.064, 13.897, -8.888], [7.798, 6.933, -8.672], [3.784, 6.933, -8.671], [6.048, 3.502, -8.554], [2.035, 3.501, -8.554], [6.077, 10.36, -8.541], [2.063, 10.36, -8.542], [2.06, 1.108, -7.854], [6.073, 1.109, -7.854], [0.051, 11.623, -7.828], [4.065, 11.622, -7.828], [4.025, 4.655, -7.773], [0.013, 4.656, -7.773], [5.832, 8.071, -7.756], [1.818, 8.072, -7.756], [6.02, 8.11, -5.325], [2.007, 8.11, -5.325], [8.027, 11.585, -5.325], [6.02, 1.158, -5.325], [4.013, 11.585, -5.325], [2.007, 1.158, -5.325], [8.027, 4.634, -5.325], [4.013, 4.634, -5.325], [0.0, 9.268, -4.506], [4.013, 9.268, -4.506], [2.007, 12.744, -4.506], [0.0, 2.317, -4.506], [6.02, 12.744, -4.506], [4.013, 2.317, -4.506], [2.007, 5.793, -4.506], [6.02, 5.793, -4.506], [8.027, 9.268, -2.048], [4.013, 9.268, -2.048], [2.007, 12.744, -2.048], [8.027, 2.317, -2.048], [6.02, 12.744, -2.048], [4.013, 2.317, -2.048], [2.007, 5.793, -2.048], [6.02, 5.793, -2.048], [2.007, 10.427, -1.229], [6.02, 10.427, -1.229], [4.013, 13.902, -1.229], [2.007, 3.476, -1.229], [0.0, 13.902, -1.229], [6.02, 3.476, -1.229], [4.013, 6.951, -1.229], [0.0, 6.951, -1.229], [2.007, 10.427, 1.229], [6.02, 10.427, 1.229], [4.013, 13.902, 1.229], [2.007, 3.476, 1.229], [8.027, 13.902, 1.229], [6.02, 3.476, 1.229], [4.013, 6.951, 1.229], [8.027, 6.951, 1.229], [4.013, 11.585, 2.048], [0.0, 11.585, 2.048], [6.02, 1.158, 2.048], [4.013, 4.634, 2.048], [2.007, 1.158, 2.048], [0.0, 4.634, 2.048], [6.02, 8.11, 2.048], [2.007, 8.11, 2.048], [4.013, 11.585, 4.506], [8.027, 11.585, 4.506], [6.02, 1.158, 4.506], [4.013, 4.634, 4.506], [2.007, 1.158, 4.506], [8.027, 4.634, 4.506], [6.02, 8.11, 4.506], [2.007, 8.11, 4.506], [6.02, 12.744, 5.325], [2.007, 12.744, 5.325], [0.0, 2.317, 5.325], [6.02, 5.793, 5.325], [4.013, 2.317, 5.325], [2.007, 5.793, 5.325], [0.0, 9.268, 5.325], [4.013, 9.268, 5.325], [6.003, 12.67, 7.768], [2.016, 12.67, 7.769], [1.998, 5.718, 7.812], [6.022, 5.717, 7.812], [4.01, 9.29, 7.758], [-0.004, 9.32, 7.813], [4.01, 2.346, 7.833], [-0.003, 2.324, 7.836], [-0.003, 6.987, 8.5], [4.01, 6.97, 8.488], [-0.004, 13.82, 8.506], [4.009, 13.851, 8.521], [2.0, 3.44, 8.882], [6.02, 3.44, 8.883], [5.981, 10.419, 8.84], [2.038, 10.418, 8.84], [4.011, 10.291, 10.733], [-0.003, 13.136, 10.92], [4.01, 13.093, 10.926], [-0.002, 7.457, 10.949], [4.01, 1.824, 11.077], [4.011, 7.501, 10.943], [-0.003, 1.848, 11.079], [-0.002, 10.268, 11.056], [4.011, 4.867, 11.023], [-0.002, 4.832, 11.034], [2.021, 3.348, 11.708], [6.0, 3.348, 11.709], [6.008, 11.667, 12.013], [2.012, 11.666, 12.014], [6.01, 8.895, 12.065], [2.013, 8.894, 12.065], [2.0, 0.546, 12.209], [6.02, 0.546, 12.209], [6.022, 6.129, 12.22], [2.0, 6.129, 12.22], [4.011, 10.287, 13.528], [4.01, 1.948, 13.632], [-0.003, 1.943, 13.638], [4.011, 4.698, 13.604], [-0.002, 4.701, 13.614], [4.01, 13.047, 13.638], [-0.003, 10.279, 13.633], [-0.003, 13.042, 13.652], [4.011, 7.503, 13.658], [-0.002, 7.51, 13.672], [6.02, 3.324, 14.941], [2.003, 3.324, 14.941], [5.997, 11.652, 14.982], [2.022, 11.652, 14.982], [5.999, 8.888, 15.0], [2.023, 8.888, 15.0], [6.015, 0.516, 15.053], [2.006, 0.516, 15.053], [2.007, 6.119, 15.055], [6.015, 6.119, 15.055], [-0.003, 10.275, 16.422], [4.01, 10.276, 16.417], [-0.004, 13.025, 16.431], [4.01, 13.032, 16.437], [-0.003, 1.935, 16.411], [4.011, 1.938, 16.411], [-0.002, 4.703, 16.419], [4.011, 4.7, 16.419], [-0.002, 7.503, 16.435], [4.011, 7.497, 16.44], [2.007, 11.656, 17.848], [6.011, 11.656, 17.848], [2.003, 0.534, 17.831], [6.016, 0.534, 17.832], [2.004, 3.317, 17.819], [6.02, 3.317, 17.819], [2.005, 6.097, 17.852], [6.018, 6.097, 17.852], [2.006, 8.88, 17.826], [6.014, 8.88, 17.826], [-0.006, 10.276, 19.254], [4.007, 10.275, 19.257], [-0.006, 13.035, 19.254], [4.008, 13.036, 19.255], [-0.003, 1.942, 19.227], [4.011, 1.942, 19.228], [-0.0, 4.704, 19.25], [4.013, 4.704, 19.25], [-0.002, 7.479, 19.245], [4.011, 7.478, 19.247]]}}, {"contact_face": "(001)", "contact_strains_percent": [4.9, 1.0], "area_angstrom2": 83.7, "formula": "Al30Ge90Ti42", "electron_barrier_eV": 0.5, "hole_barrier_eV": 0.15, "interface_energy_J_per_m2": 0.16, "depth_of_the_deepest_atom_whose_bonding_differs_from_the_bulks_angstrom": 4.0, "k_mesh": [4, 4, 1], "largest_force_eV_per_angstrom": 0.082, "relaxation_settled": true, "thickest_mixed_layer_angstrom": 0.7, "contact_atoms": 72, "contact_atoms_over_3.6_angstrom_from_the_semiconductors": 50, "structure_from_the_learned_potential": {"lattice_angstrom": [[-8.027, 0.0, 0.0], [2.007, -10.427, 0.0], [-2.011, -5.066, 37.722]], "species": ["Al", "Al", "Al", "Al", "Al", "Al", "Al", "Al", "Al", "Al", "Ti", "Ti", "Ti", "Ti", "Ti", "Ti", "Ti", "Ti", "Ti", "Ti", "Ge", "Ge", "Ge", "Ge", "Ge", "Ge", "Ge", "Ge", "Ge", "Ti", "Ge", "Ge", "Ge", "Ge", "Ge", "Ge", "Ge", "Ge", "Ge", "Ge", "Ge", "Ge", "Ge", "Ge", "Ge", "Ge", "Ge", "Ge", "Ge", "Ge", "Ge", "Ge", "Ge", "Ge", "Ge", "Ge", "Ge", "Ge", "Ge", "Ge", "Ge", "Ge", "Ge", "Ge", "Ge", "Ge", "Ge", "Ge", "Ge", "Ge", "Ge", "Ge", "Ge", "Ge", "Ge", "Ge", "Ge", "Ge", "Ge", "Ge", "Ge", "Ge", "Ge", "Ge", "Ge", "Ge", "Ge", "Ge", "Ge", "Ge", "Ge", "Ge", "Ge", "Ge", "Ge", "Ge", "Ge", "Ge", "Ge", "Ge", "Ge", "Ge", "Ti", "Ge", "Ge", "Ge", "Ge", "Ge", "Ge", "Ge", "Ge", "Ge", "Ti", "Ti", "Ti", "Ti", "Ti", "Ti", "Ti", "Ti", "Ti", "Ti", "Al", "Al", "Al", "Al", "Al", "Al", "Al", "Al", "Al", "Al", "Ti", "Ti", "Ti", "Ti", "Ti", "Ti", "Ti", "Ti", "Ti", "Ti", "Al", "Al", "Al", "Al", "Al", "Al", "Al", "Al", "Al", "Al", "Ti", "Ti", "Ti", "Ti", "Ti", "Ti", "Ti", "Ti", "Ti", "Ti"], "cartesian_positions_angstrom": [[-1.982, -0.56, -14.975], [-6.033, -0.555, -14.973], [-4.007, -2.7, -14.97], [0.006, -2.696, -14.958], [-2.006, -8.871, -14.889], [-6.011, -8.893, -14.875], [-1.991, -4.789, -14.879], [-6.025, -4.8, -14.874], [-4.016, -6.84, -14.832], [0.012, -6.835, -14.825], [-4.008, -0.6, -13.083], [-5.984, -2.648, -13.064], [-2.031, -2.643, -13.064], [0.008, -0.625, -12.981], [-4.013, -4.706, -12.858], [0.016, -8.992, -12.872], [-4.019, -8.978, -12.849], [0.011, -4.735, -12.789], [-2.004, -6.789, -12.783], [-6.013, -6.833, -12.739], [0.01, -2.584, -11.129], [-5.876, -0.764, -11.214], [-2.136, -0.757, -11.21], [-2.109, -4.378, -11.095], [-5.911, -4.388, -11.09], [-1.991, -8.999, -11.083], [-6.03, -9.136, -10.997], [-3.998, -6.861, -11.009], [-0.004, -6.935, -11.0], [-4.006, -2.415, -10.453], [-2.003, -10.316, -8.876], [0.009, -2.251, -8.038], [-6.018, -10.216, -8.706], [-1.991, -3.586, -8.703], [-6.02, -3.596, -8.698], [-0.008, -6.971, -8.552], [-3.998, -6.963, -8.559], [-4.008, -2.34, -7.82], [-3.973, -9.276, -7.76], [-0.036, -9.28, -7.752], [-6.014, -5.843, -7.743], [-2.006, -5.824, -7.739], [0.0, -2.317, -5.325], [0.0, -9.268, -5.325], [-4.013, -2.317, -5.325], [-4.013, -9.268, -5.325], [-6.02, -5.793, -5.325], [-2.007, -5.793, -5.325], [-6.02, -1.158, -4.506], [-6.02, -8.11, -4.506], [-2.007, -1.158, -4.506], [-2.007, -8.11, -4.506], [-4.013, -4.634, -4.506], [0.0, -4.634, -4.506], [-6.02, -1.158, -2.048], [-6.02, -8.11, -2.048], [-2.007, -1.158, -2.048], [-2.007, -8.11, -2.048], [-4.013, -4.634, -2.048], [0.0, -4.634, -2.048], [-4.013, 0.0, -1.229], [-4.013, -6.951, -1.229], [0.0, 0.0, -1.229], [0.0, -6.951, -1.229], [-2.007, -3.476, -1.229], [-6.02, -3.476, -1.229], [-4.013, 0.0, 1.229], [-4.013, -6.951, 1.229], [0.0, 0.0, 1.229], [0.0, -6.951, 1.229], [-2.007, -3.476, 1.229], [-6.02, -3.476, 1.229], [0.0, -9.268, 2.048], [-2.007, -5.793, 2.048], [-4.013, -9.268, 2.048], [-6.02, -5.793, 2.048], [0.0, -2.317, 2.048], [-4.013, -2.317, 2.048], [0.0, -9.268, 4.506], [-2.007, -5.793, 4.506], [-4.013, -9.268, 4.506], [-6.02, -5.793, 4.506], [0.0, -2.317, 4.506], [-4.013, -2.317, 4.506], [-6.02, -8.11, 5.325], [0.0, -4.634, 5.325], [-2.007, -8.11, 5.325], [-4.013, -4.634, 5.325], [-6.02, -1.158, 5.325], [-2.007, -1.158, 5.325], [-4.017, -4.608, 7.744], [-0.001, -4.586, 7.748], [-5.997, -1.143, 7.754], [-2.05, -1.152, 7.763], [-2.007, -8.085, 7.823], [-2.02, -3.471, 8.562], [-6.011, -3.451, 8.556], [0.015, -6.836, 8.702], [-0.01, -0.194, 8.703], [-4.035, -6.849, 8.709], [-6.026, -8.175, 7.998], [-4.028, -0.109, 8.863], [-2.006, -7.997, 10.459], [-6.007, -3.472, 11.002], [-2.017, -3.545, 11.009], [0.014, -1.257, 10.995], [-4.021, -1.405, 11.083], [-0.104, -6.028, 11.088], [-3.912, -6.032, 11.094], [-3.894, -9.639, 11.207], [-0.118, -9.627, 11.211], [-6.021, -7.808, 11.154], [-0.002, -3.573, 12.739], [-4.007, -3.618, 12.787], [-6.025, -5.666, 12.801], [-1.991, -1.427, 12.849], [-6.029, -1.417, 12.874], [-2.0, -5.705, 12.858], [-6.02, -9.781, 12.997], [-3.985, -7.762, 13.077], [-0.028, -7.759, 13.078], [-2.005, -9.807, 13.074], [-6.026, -3.565, 14.829], [-1.998, -3.562, 14.834], [0.009, -5.6, 14.878], [-4.021, -5.611, 14.884], [-0.003, -1.51, 14.878], [-4.008, -1.527, 14.888], [-6.019, -7.706, 14.968], [-2.006, -7.706, 14.974], [0.015, -9.848, 14.976], [-4.026, -9.843, 14.978], [0.003, -7.713, 16.891], [0.003, -3.565, 16.878], [-2.002, -5.619, 16.886], [-4.013, -7.712, 16.891], [-6.019, -9.839, 16.904], [-2.002, -1.511, 16.882], [-4.012, -3.568, 16.871], [-6.021, -5.619, 16.888], [-2.004, -9.841, 16.895], [-6.019, -1.511, 16.877], [-6.018, -7.733, 18.863], [-6.017, -3.557, 18.867], [0.003, -5.641, 18.865], [-2.005, -7.735, 18.86], [-4.011, -9.828, 18.859], [0.003, -1.484, 18.862], [-2.007, -3.557, 18.864], [-4.014, -5.64, 18.864], [0.001, -9.828, 18.859], [-4.013, -1.485, 18.859], [-0.0, -7.759, 20.835], [-0.0, -3.534, 20.844], [-2.004, -5.635, 20.82], [-4.008, -7.76, 20.835], [-6.02, -9.852, 20.842], [-2.006, -1.479, 20.849], [-4.009, -3.535, 20.849], [-6.019, -5.633, 20.835], [-2.002, -9.851, 20.837], [-6.016, -1.475, 20.856]]}, "structure_relaxed_in_r2scan": {"lattice_angstrom": [[-8.027, 0.0, 0.0], [2.007, -10.427, 0.0], [-2.015, -5.068, 37.692]], "species": ["Al", "Al", "Al", "Al", "Al", "Al", "Al", "Al", "Al", "Al", "Ti", "Ti", "Ti", "Ti", "Ti", "Ti", "Ti", "Ti", "Ti", "Ti", "Ge", "Ge", "Ge", "Ge", "Ge", "Ge", "Ge", "Ge", "Ge", "Ti", "Ge", "Ge", "Ge", "Ge", "Ge", "Ge", "Ge", "Ge", "Ge", "Ge", "Ge", "Ge", "Ge", "Ge", "Ge", "Ge", "Ge", "Ge", "Ge", "Ge", "Ge", "Ge", "Ge", "Ge", "Ge", "Ge", "Ge", "Ge", "Ge", "Ge", "Ge", "Ge", "Ge", "Ge", "Ge", "Ge", "Ge", "Ge", "Ge", "Ge", "Ge", "Ge", "Ge", "Ge", "Ge", "Ge", "Ge", "Ge", "Ge", "Ge", "Ge", "Ge", "Ge", "Ge", "Ge", "Ge", "Ge", "Ge", "Ge", "Ge", "Ge", "Ge", "Ge", "Ge", "Ge", "Ge", "Ge", "Ge", "Ge", "Ge", "Ge", "Ge", "Ti", "Ge", "Ge", "Ge", "Ge", "Ge", "Ge", "Ge", "Ge", "Ge", "Ti", "Ti", "Ti", "Ti", "Ti", "Ti", "Ti", "Ti", "Ti", "Ti", "Al", "Al", "Al", "Al", "Al", "Al", "Al", "Al", "Al", "Al", "Ti", "Ti", "Ti", "Ti", "Ti", "Ti", "Ti", "Ti", "Ti", "Ti", "Al", "Al", "Al", "Al", "Al", "Al", "Al", "Al", "Al", "Al", "Ti", "Ti", "Ti", "Ti", "Ti", "Ti", "Ti", "Ti", "Ti", "Ti"], "cartesian_positions_angstrom": [[-1.984, -0.554, -14.96], [-6.027, -0.552, -14.961], [-4.006, -2.696, -14.976], [0.008, -2.702, -14.964], [-2.001, -8.871, -14.866], [-6.011, -8.888, -14.877], [-1.98, -4.794, -14.895], [-6.028, -4.814, -14.885], [-4.016, -6.829, -14.832], [0.016, -6.827, -14.841], [-4.007, -0.623, -13.082], [-5.981, -2.66, -13.099], [-2.029, -2.658, -13.097], [0.007, -0.627, -13.03], [-4.016, -4.697, -12.878], [0.015, -8.978, -12.878], [-4.02, -8.964, -12.856], [0.023, -4.746, -12.792], [-1.997, -6.744, -12.789], [-6.009, -6.833, -12.724], [0.013, -2.58, -11.186], [-5.926, -0.774, -11.204], [-2.095, -0.767, -11.202], [-2.111, -4.386, -11.088], [-5.9, -4.389, -11.074], [-1.994, -8.992, -11.088], [-6.029, -9.158, -10.984], [-3.978, -6.873, -11.005], [-0.022, -6.963, -10.987], [-4.005, -2.424, -10.523], [-2.0, -10.345, -8.887], [0.01, -2.264, -7.967], [-6.014, -10.247, -8.687], [-1.982, -3.559, -8.705], [-6.031, -3.575, -8.694], [-0.011, -6.979, -8.541], [-3.992, -6.967, -8.556], [-4.009, -2.356, -7.834], [-3.962, -9.295, -7.761], [-0.042, -9.302, -7.754], [-6.013, -5.835, -7.747], [-2.004, -5.804, -7.741], [0.0, -2.317, -5.325], [0.0, -9.268, -5.325], [-4.013, -2.317, -5.325], [-4.013, -9.268, -5.325], [-6.02, -5.793, -5.325], [-2.007, -5.793, -5.325], [-6.02, -1.158, -4.506], [-6.02, -8.11, -4.506], [-2.007, -1.158, -4.506], [-2.007, -8.11, -4.506], [-4.013, -4.634, -4.506], [0.0, -4.634, -4.506], [-6.02, -1.158, -2.048], [-6.02, -8.11, -2.048], [-2.007, -1.158, -2.048], [-2.007, -8.11, -2.048], [-4.013, -4.634, -2.048], [0.0, -4.634, -2.048], [-4.013, 0.0, -1.229], [-4.013, -6.951, -1.229], [0.0, 0.0, -1.229], [0.0, -6.951, -1.229], [-2.007, -3.476, -1.229], [-6.02, -3.476, -1.229], [-4.013, 0.0, 1.229], [-4.013, -6.951, 1.229], [0.0, 0.0, 1.229], [0.0, -6.951, 1.229], [-2.007, -3.476, 1.229], [-6.02, -3.476, 1.229], [0.0, -9.268, 2.048], [-2.007, -5.793, 2.048], [-4.013, -9.268, 2.048], [-6.02, -5.793, 2.048], [0.0, -2.317, 2.048], [-4.013, -2.317, 2.048], [0.0, -9.268, 4.506], [-2.007, -5.793, 4.506], [-4.013, -9.268, 4.506], [-6.02, -5.793, 4.506], [0.0, -2.317, 4.506], [-4.013, -2.317, 4.506], [-6.02, -8.11, 5.325], [0.0, -4.634, 5.325], [-2.007, -8.11, 5.325], [-4.013, -4.634, 5.325], [-6.02, -1.158, 5.325], [-2.007, -1.158, 5.325], [-4.015, -4.62, 7.742], [-0.005, -4.587, 7.748], [-5.976, -1.119, 7.755], [-2.055, -1.128, 7.761], [-2.007, -8.065, 7.834], [-2.027, -3.456, 8.558], [-6.006, -3.441, 8.544], [0.014, -6.847, 8.698], [-0.004, -0.173, 8.685], [-4.034, -6.864, 8.71], [-6.026, -8.156, 7.966], [-4.015, -0.071, 8.885], [-2.011, -7.986, 10.531], [-5.994, -3.448, 10.99], [-2.035, -3.536, 11.008], [0.011, -1.246, 10.986], [-4.021, -1.414, 11.092], [-0.114, -6.022, 11.079], [-3.906, -6.024, 11.094], [-3.918, -9.644, 11.211], [-0.09, -9.638, 11.211], [-6.028, -7.834, 11.192], [-0.006, -3.576, 12.727], [-4.017, -3.665, 12.792], [-6.038, -5.663, 12.799], [-1.995, -1.444, 12.861], [-6.031, -1.431, 12.882], [-1.998, -5.715, 12.88], [-6.02, -9.782, 13.04], [-3.987, -7.751, 13.106], [-0.032, -7.75, 13.106], [-2.008, -9.785, 13.09], [-6.03, -3.58, 14.848], [-1.999, -3.578, 14.839], [0.013, -5.593, 14.892], [-4.033, -5.612, 14.902], [-0.004, -1.52, 14.885], [-4.013, -1.537, 14.873], [-6.023, -7.704, 14.971], [-2.007, -7.71, 14.984], [0.012, -9.856, 14.969], [-4.028, -9.854, 14.969], [0.003, -7.709, 16.884], [-0.001, -3.567, 16.882], [-2.003, -5.62, 16.892], [-4.019, -7.71, 16.876], [-6.021, -9.851, 16.885], [-2.008, -1.521, 16.86], [-4.014, -3.573, 16.871], [-6.025, -5.613, 16.909], [-2.01, -9.851, 16.867], [-6.023, -1.522, 16.863], [-6.018, -7.735, 18.852], [-6.02, -3.554, 18.864], [-0.0, -5.636, 18.866], [-2.011, -7.739, 18.85], [-4.015, -9.838, 18.837], [0.001, -1.489, 18.846], [-2.01, -3.558, 18.857], [-4.015, -5.637, 18.866], [-0.001, -9.838, 18.836], [-4.016, -1.494, 18.84], [-0.005, -7.766, 20.818], [-0.002, -3.528, 20.843], [-2.009, -5.625, 20.815], [-4.01, -7.765, 20.825], [-6.025, -9.855, 20.813], [-2.009, -1.482, 20.821], [-4.013, -3.528, 20.84], [-6.02, -5.624, 20.838], [-2.004, -9.861, 20.791], [-6.021, -1.475, 20.833]]}}, {"contact_face": "(001)", "contact_strains_percent": [-1.1, -4.8], "area_angstrom2": 111.6, "formula": "Al45Ge125Ti61", "electron_barrier_eV": 0.37, "hole_barrier_eV": 0.28, "interface_energy_J_per_m2": 0.28, "depth_of_the_deepest_atom_whose_bonding_differs_from_the_bulks_angstrom": 4.1, "k_mesh": [4, 2, 1], "largest_force_eV_per_angstrom": 0.113, "relaxation_settled": true, "thickest_mixed_layer_angstrom": 3.0, "contact_atoms": 106, "contact_atoms_over_3.6_angstrom_from_the_semiconductors": 65, "structure_from_the_learned_potential": {"lattice_angstrom": [[8.027, 0.0, 0.0], [0.0, 13.902, 0.0], [2.273, 1.995, 38.792]], "species": ["Al", "Al", "Al", "Al", "Al", "Al", "Al", "Al", "Al", "Al", "Al", "Al", "Al", "Al", "Al", "Ge", "Ge", "Ge", "Ti", "Ti", "Ti", "Ti", "Ti", "Ti", "Ti", "Ti", "Ti", "Ti", "Ti", "Ti", "Ge", "Ge", "Ge", "Ge", "Ge", "Ge", "Ge", "Ge", "Ge", "Ge", "Ge", "Ge", "Ge", "Ti", "Ti", "Ge", "Ge", "Ge", "Ge", "Ge", "Ge", "Ge", "Ge", "Ge", "Ge", "Ge", "Ge", "Ge", "Ge", "Ge", "Ge", "Ge", "Ge", "Ge", "Ge", "Ge", "Ge", "Ge", "Ge", "Ge", "Ge", "Ge", "Ge", "Ge", "Ge", "Ge", "Ge", "Ge", "Ge", "Ge", "Ge", "Ge", "Ge", "Ge", "Ge", "Ge", "Ge", "Ge", "Ge", "Ge", "Ge", "Ge", "Ge", "Ge", "Ge", "Ge", "Ge", "Ge", "Ge", "Ge", "Ge", "Ge", "Ge", "Ge", "Ge", "Ge", "Ge", "Ge", "Ge", "Ge", "Ge", "Ge", "Ge", "Ge", "Ge", "Ge", "Ge", "Ge", "Ge", "Ge", "Ge", "Ge", "Ge", "Ge", "Ge", "Ge", "Ge", "Ge", "Ge", "Ge", "Ge", "Ge", "Ge", "Ge", "Ge", "Ge", "Ge", "Ge", "Ge", "Ge", "Ge", "Ti", "Ti", "Ge", "Ge", "Ge", "Ge", "Ge", "Ge", "Ge", "Ge", "Ge", "Ge", "Ge", "Ge", "Ge", "Ti", "Ti", "Ti", "Ti", "Ti", "Ti", "Ti", "Ti", "Ti", "Ti", "Ti", "Ti", "Ti", "Ti", "Ti", "Al", "Al", "Al", "Al", "Al", "Al", "Al", "Al", "Al", "Al", "Al", "Al", "Al", "Al", "Al", "Ti", "Ti", "Ti", "Ti", "Ti", "Ti", "Ti", "Ti", "Ti", "Ti", "Ti", "Ti", "Ti", "Ti", "Ti", "Al", "Al", "Al", "Al", "Al", "Al", "Al", "Al", "Al", "Al", "Al", "Al", "Al", "Al", "Al", "Ti", "Ti", "Ti", "Ti", "Ti", "Ti", "Ti", "Ti", "Ti", "Ti", "Ti", "Ti", "Ti", "Ti", "Ti"], "cartesian_positions_angstrom": [[6.221, 8.727, -15.377], [0.841, 11.458, -15.38], [3.523, 8.74, -15.268], [3.552, 11.44, -15.281], [6.183, 11.538, -15.266], [3.518, 5.925, -15.236], [0.905, 8.672, -15.282], [6.235, 5.917, -15.246], [0.797, 0.378, -15.219], [3.53, 0.415, -15.228], [0.869, 5.92, -15.174], [3.513, 3.135, -15.132], [0.83, 3.11, -15.136], [6.182, 3.145, -15.125], [6.175, 0.371, -15.136], [2.183, 12.781, -13.448], [4.935, 7.445, -13.269], [-0.471, 10.058, -13.351], [4.995, 10.03, -13.198], [-0.536, 7.45, -13.205], [2.336, 7.351, -13.067], [-0.362, 12.694, -13.092], [2.108, 10.194, -13.132], [2.182, 4.499, -13.086], [4.718, 12.837, -13.129], [-0.493, 4.572, -13.026], [-0.55, 1.694, -12.978], [4.857, 4.788, -13.067], [2.14, 1.524, -12.962], [4.804, 1.787, -12.93], [6.241, 11.419, -11.303], [3.562, 8.888, -11.264], [0.608, 8.794, -11.206], [0.845, 6.057, -11.2], [6.229, 6.143, -11.231], [6.106, 0.19, -11.109], [6.16, 3.219, -11.07], [0.841, 3.14, -11.11], [3.419, -0.002, -11.097], [3.469, 3.215, -11.102], [0.722, 0.241, -11.028], [3.51, 5.956, -11.056], [1.271, 11.508, -11.063], [6.069, 8.612, -10.402], [3.817, 11.306, -10.468], [1.985, 8.06, -7.81], [8.114, 6.84, -8.851], [8.114, 0.062, -8.615], [6.057, 3.451, -8.617], [3.945, 6.844, -8.717], [1.953, 10.374, -8.737], [2.009, 3.387, -8.756], [6.058, 10.616, -8.743], [3.998, 0.046, -8.656], [2.043, 1.177, -7.732], [4.018, 4.569, -7.78], [3.98, 11.622, -7.77], [8.079, 11.648, -7.788], [6.032, 8.057, -7.845], [8.057, 4.597, -7.779], [6.051, 1.141, -7.805], [6.02, 8.11, -5.325], [2.007, 8.11, -5.325], [8.027, 11.585, -5.325], [6.02, 1.158, -5.325], [4.013, 11.585, -5.325], [2.007, 1.158, -5.325], [8.027, 4.634, -5.325], [4.013, 4.634, -5.325], [0.0, 9.268, -4.506], [4.013, 9.268, -4.506], [2.007, 12.744, -4.506], [0.0, 2.317, -4.506], [6.02, 12.744, -4.506], [4.013, 2.317, -4.506], [2.007, 5.793, -4.506], [6.02, 5.793, -4.506], [8.027, 9.268, -2.048], [4.013, 9.268, -2.048], [2.007, 12.744, -2.048], [8.027, 2.317, -2.048], [6.02, 12.744, -2.048], [4.013, 2.317, -2.048], [2.007, 5.793, -2.048], [6.02, 5.793, -2.048], [2.007, 10.427, -1.229], [6.02, 10.427, -1.229], [4.013, 13.902, -1.229], [2.007, 3.476, -1.229], [0.0, 13.902, -1.229], [6.02, 3.476, -1.229], [4.013, 6.951, -1.229], [0.0, 6.951, -1.229], [2.007, 10.427, 1.229], [6.02, 10.427, 1.229], [4.013, 13.902, 1.229], [2.007, 3.476, 1.229], [8.027, 13.902, 1.229], [6.02, 3.476, 1.229], [4.013, 6.951, 1.229], [8.027, 6.951, 1.229], [4.013, 11.585, 2.048], [0.0, 11.585, 2.048], [6.02, 1.158, 2.048], [4.013, 4.634, 2.048], [2.007, 1.158, 2.048], [0.0, 4.634, 2.048], [6.02, 8.11, 2.048], [2.007, 8.11, 2.048], [4.013, 11.585, 4.506], [8.027, 11.585, 4.506], [6.02, 1.158, 4.506], [4.013, 4.634, 4.506], [2.007, 1.158, 4.506], [8.027, 4.634, 4.506], [6.02, 8.11, 4.506], [2.007, 8.11, 4.506], [6.02, 12.744, 5.325], [2.007, 12.744, 5.325], [0.0, 2.317, 5.325], [6.02, 5.793, 5.325], [4.013, 2.317, 5.325], [2.007, 5.793, 5.325], [0.0, 9.268, 5.325], [4.013, 9.268, 5.325], [1.999, 12.724, 7.733], [3.996, 9.324, 7.747], [3.962, 2.278, 7.797], [5.98, 12.791, 7.818], [-0.015, 9.306, 7.776], [0.096, 2.318, 7.796], [2.011, 5.847, 7.792], [6.003, 5.829, 7.866], [5.985, 10.468, 8.589], [0.042, 13.866, 8.618], [2.003, 10.488, 8.7], [6.005, 3.277, 8.713], [3.916, 13.876, 8.69], [2.151, 3.598, 8.854], [0.062, 7.034, 8.744], [3.91, 7.085, 8.763], [5.932, 5.288, 10.48], [0.313, 2.518, 10.503], [0.469, 10.662, 11.009], [5.823, 10.725, 11.027], [5.762, 13.517, 11.08], [3.114, 10.68, 11.048], [0.376, 13.702, 11.071], [3.125, 13.564, 11.079], [0.471, 7.881, 11.089], [3.19, 7.825, 11.094], [3.34, 5.11, 11.105], [2.895, 2.422, 11.181], [5.787, 2.549, 11.187], [0.38, 4.994, 11.231], [5.846, 7.756, 11.226], [1.768, 12.1, 12.934], [7.14, 12.103, 12.98], [7.085, 1.028, 13.021], [4.458, 12.092, 13.0], [4.498, 9.286, 12.98], [4.409, 0.997, 13.042], [1.705, 1.012, 13.036], [1.839, 6.502, 13.014], [7.162, 9.293, 13.006], [4.439, 3.769, 13.085], [1.816, 9.318, 13.042], [1.748, 3.758, 13.115], [7.184, 6.487, 13.112], [7.099, 3.756, 13.123], [4.521, 6.499, 13.135], [0.427, 13.479, 15.124], [3.098, 13.476, 15.124], [5.78, 13.482, 15.129], [5.809, 10.704, 15.117], [3.132, 10.71, 15.118], [0.458, 10.714, 15.121], [3.093, 2.355, 15.175], [5.764, 2.353, 15.178], [0.478, 7.927, 15.151], [0.414, 2.354, 15.177], [3.147, 7.928, 15.15], [5.827, 7.94, 15.165], [3.124, 5.146, 15.19], [5.805, 5.134, 15.199], [0.46, 5.148, 15.196], [7.116, 0.962, 17.249], [7.135, 12.093, 17.228], [7.152, 9.319, 17.249], [7.151, 6.538, 17.252], [7.123, 3.747, 17.266], [4.439, 0.963, 17.252], [4.459, 12.085, 17.225], [4.476, 9.316, 17.246], [4.47, 6.538, 17.252], [4.447, 3.748, 17.266], [1.763, 0.962, 17.239], [1.784, 12.091, 17.251], [1.804, 9.314, 17.223], [1.796, 6.538, 17.272], [1.775, 3.75, 17.262], [0.433, 2.366, 19.368], [0.435, 13.498, 19.349], [0.458, 10.694, 19.341], [0.464, 7.916, 19.362], [0.442, 5.145, 19.372], [5.787, 2.371, 19.363], [5.796, 13.484, 19.35], [5.806, 10.704, 19.346], [5.807, 7.908, 19.361], [5.794, 5.147, 19.373], [3.103, 2.368, 19.363], [3.118, 13.49, 19.342], [3.136, 10.685, 19.346], [3.135, 7.916, 19.368], [3.121, 5.14, 19.374], [7.115, 1.003, 21.485], [7.152, 12.083, 21.456], [7.145, 9.292, 21.418], [7.138, 6.531, 21.513], [7.126, 3.783, 21.486], [4.453, 0.989, 21.427], [4.462, 12.099, 21.442], [4.492, 9.286, 21.465], [4.454, 6.499, 21.509], [4.444, 3.744, 21.498], [1.77, 0.982, 21.482], [1.791, 12.094, 21.379], [1.803, 9.296, 21.496], [1.791, 6.507, 21.486], [1.761, 3.758, 21.497]]}, "structure_relaxed_in_r2scan": {"lattice_angstrom": [[8.027, 0.0, 0.0], [0.0, 13.902, 0.0], [2.258, 2.02, 38.744]], "species": ["Al", "Al", "Al", "Al", "Al", "Al", "Al", "Al", "Al", "Al", "Al", "Al", "Al", "Al", "Al", "Ge", "Ge", "Ge", "Ti", "Ti", "Ti", "Ti", "Ti", "Ti", "Ti", "Ti", "Ti", "Ti", "Ti", "Ti", "Ge", "Ge", "Ge", "Ge", "Ge", "Ge", "Ge", "Ge", "Ge", "Ge", "Ge", "Ge", "Ge", "Ti", "Ti", "Ge", "Ge", "Ge", "Ge", "Ge", "Ge", "Ge", "Ge", "Ge", "Ge", "Ge", "Ge", "Ge", "Ge", "Ge", "Ge", "Ge", "Ge", "Ge", "Ge", "Ge", "Ge", "Ge", "Ge", "Ge", "Ge", "Ge", "Ge", "Ge", "Ge", "Ge", "Ge", "Ge", "Ge", "Ge", "Ge", "Ge", "Ge", "Ge", "Ge", "Ge", "Ge", "Ge", "Ge", "Ge", "Ge", "Ge", "Ge", "Ge", "Ge", "Ge", "Ge", "Ge", "Ge", "Ge", "Ge", "Ge", "Ge", "Ge", "Ge", "Ge", "Ge", "Ge", "Ge", "Ge", "Ge", "Ge", "Ge", "Ge", "Ge", "Ge", "Ge", "Ge", "Ge", "Ge", "Ge", "Ge", "Ge", "Ge", "Ge", "Ge", "Ge", "Ge", "Ge", "Ge", "Ge", "Ge", "Ge", "Ge", "Ge", "Ge", "Ge", "Ge", "Ge", "Ge", "Ge", "Ti", "Ti", "Ge", "Ge", "Ge", "Ge", "Ge", "Ge", "Ge", "Ge", "Ge", "Ge", "Ge", "Ge", "Ge", "Ti", "Ti", "Ti", "Ti", "Ti", "Ti", "Ti", "Ti", "Ti", "Ti", "Ti", "Ti", "Ti", "Ti", "Ti", "Al", "Al", "Al", "Al", "Al", "Al", "Al", "Al", "Al", "Al", "Al", "Al", "Al", "Al", "Al", "Ti", "Ti", "Ti", "Ti", "Ti", "Ti", "Ti", "Ti", "Ti", "Ti", "Ti", "Ti", "Ti", "Ti", "Ti", "Al", "Al", "Al", "Al", "Al", "Al", "Al", "Al", "Al", "Al", "Al", "Al", "Al", "Al", "Al", "Ti", "Ti", "Ti", "Ti", "Ti", "Ti", "Ti", "Ti", "Ti", "Ti", "Ti", "Ti", "Ti", "Ti", "Ti"], "cartesian_positions_angstrom": [[6.221, 8.732, -15.399], [0.838, 11.467, -15.403], [3.525, 8.735, -15.274], [3.557, 11.43, -15.277], [6.174, 11.541, -15.268], [3.514, 5.919, -15.257], [0.916, 8.659, -15.289], [6.238, 5.919, -15.255], [0.803, 0.366, -15.237], [3.536, 0.406, -15.244], [0.874, 5.904, -15.17], [3.52, 3.138, -15.163], [0.839, 3.104, -15.144], [6.195, 3.164, -15.147], [6.177, 0.369, -15.141], [2.18, 12.749, -13.48], [4.943, 7.454, -13.303], [-0.471, 10.066, -13.44], [5.013, 10.001, -13.185], [-0.534, 7.447, -13.227], [2.347, 7.322, -13.088], [-0.36, 12.694, -13.097], [2.077, 10.185, -13.161], [2.203, 4.447, -13.092], [4.714, 12.862, -13.107], [-0.475, 4.55, -13.037], [-0.533, 1.727, -13.046], [4.842, 4.835, -13.078], [2.164, 1.446, -12.969], [4.806, 1.848, -13.029], [6.257, 11.312, -11.296], [3.473, 8.896, -11.252], [0.616, 8.807, -11.266], [0.854, 6.04, -11.2], [6.246, 6.094, -11.247], [6.112, 0.264, -11.205], [6.162, 3.2, -11.102], [0.86, 3.119, -11.098], [3.424, 0.008, -11.078], [3.51, 3.193, -11.146], [0.693, 0.29, -10.998], [3.527, 6.054, -11.036], [1.24, 11.541, -11.102], [6.043, 8.6, -10.539], [3.799, 11.331, -10.491], [1.997, 8.09, -7.806], [8.124, 6.861, -8.815], [8.109, 0.037, -8.586], [6.045, 3.438, -8.628], [3.957, 6.85, -8.682], [1.95, 10.371, -8.743], [1.972, 3.411, -8.746], [6.014, 10.563, -8.723], [3.991, 0.049, -8.628], [2.03, 1.188, -7.725], [4.002, 4.56, -7.786], [3.934, 11.616, -7.766], [8.061, 11.608, -7.795], [6.054, 8.059, -7.872], [8.038, 4.607, -7.776], [6.052, 1.132, -7.797], [6.02, 8.11, -5.325], [2.007, 8.11, -5.325], [8.027, 11.585, -5.325], [6.02, 1.158, -5.325], [4.013, 11.585, -5.325], [2.007, 1.158, -5.325], [8.027, 4.634, -5.325], [4.013, 4.634, -5.325], [0.0, 9.268, -4.506], [4.013, 9.268, -4.506], [2.007, 12.744, -4.506], [0.0, 2.317, -4.506], [6.02, 12.744, -4.506], [4.013, 2.317, -4.506], [2.007, 5.793, -4.506], [6.02, 5.793, -4.506], [8.027, 9.268, -2.048], [4.013, 9.268, -2.048], [2.007, 12.744, -2.048], [8.027, 2.317, -2.048], [6.02, 12.744, -2.048], [4.013, 2.317, -2.048], [2.007, 5.793, -2.048], [6.02, 5.793, -2.048], [2.007, 10.427, -1.229], [6.02, 10.427, -1.229], [4.013, 13.902, -1.229], [2.007, 3.476, -1.229], [0.0, 13.902, -1.229], [6.02, 3.476, -1.229], [4.013, 6.951, -1.229], [0.0, 6.951, -1.229], [2.007, 10.427, 1.229], [6.02, 10.427, 1.229], [4.013, 13.902, 1.229], [2.007, 3.476, 1.229], [8.027, 13.902, 1.229], [6.02, 3.476, 1.229], [4.013, 6.951, 1.229], [8.027, 6.951, 1.229], [4.013, 11.585, 2.048], [0.0, 11.585, 2.048], [6.02, 1.158, 2.048], [4.013, 4.634, 2.048], [2.007, 1.158, 2.048], [0.0, 4.634, 2.048], [6.02, 8.11, 2.048], [2.007, 8.11, 2.048], [4.013, 11.585, 4.506], [8.027, 11.585, 4.506], [6.02, 1.158, 4.506], [4.013, 4.634, 4.506], [2.007, 1.158, 4.506], [8.027, 4.634, 4.506], [6.02, 8.11, 4.506], [2.007, 8.11, 4.506], [6.02, 12.744, 5.325], [2.007, 12.744, 5.325], [0.0, 2.317, 5.325], [6.02, 5.793, 5.325], [4.013, 2.317, 5.325], [2.007, 5.793, 5.325], [0.0, 9.268, 5.325], [4.013, 9.268, 5.325], [2.002, 12.684, 7.72], [4.034, 9.262, 7.751], [3.987, 2.274, 7.795], [5.976, 12.774, 7.802], [0.011, 9.292, 7.785], [0.12, 2.272, 7.807], [2.019, 5.795, 7.806], [6.002, 5.802, 7.873], [6.005, 10.459, 8.595], [0.044, 13.825, 8.629], [2.057, 10.438, 8.684], [6.049, 3.312, 8.704], [3.912, 13.852, 8.651], [2.121, 3.531, 8.807], [0.058, 7.009, 8.734], [3.925, 7.02, 8.805], [5.914, 5.328, 10.569], [0.299, 2.553, 10.606], [0.441, 10.692, 11.088], [5.814, 10.701, 11.052], [5.762, 13.511, 11.153], [3.089, 10.707, 11.054], [0.379, 13.697, 11.104], [3.136, 13.577, 11.062], [0.454, 7.864, 11.106], [3.16, 7.895, 11.138], [3.322, 5.187, 11.185], [2.911, 2.441, 11.209], [5.763, 2.616, 11.215], [0.409, 5.045, 11.253], [5.829, 7.823, 11.261], [1.764, 12.138, 12.965], [7.13, 12.122, 13.027], [7.062, 1.06, 13.026], [4.439, 12.105, 13.025], [4.47, 9.335, 13.027], [4.395, 1.017, 13.057], [1.698, 1.014, 13.056], [1.85, 6.538, 13.061], [7.148, 9.312, 13.062], [4.406, 3.787, 13.119], [1.792, 9.339, 13.074], [1.73, 3.783, 13.126], [7.215, 6.531, 13.147], [7.069, 3.797, 13.132], [4.518, 6.561, 13.175], [0.415, 13.508, 15.145], [3.081, 13.498, 15.145], [5.765, 13.508, 15.142], [5.794, 10.733, 15.149], [3.122, 10.743, 15.145], [0.445, 10.745, 15.144], [3.08, 2.37, 15.186], [5.747, 2.377, 15.187], [0.475, 7.952, 15.182], [0.395, 2.374, 15.175], [3.141, 7.964, 15.178], [5.822, 7.981, 15.185], [3.112, 5.172, 15.203], [5.796, 5.157, 15.204], [0.452, 5.175, 15.21], [7.098, 0.993, 17.264], [7.118, 12.128, 17.236], [7.152, 9.347, 17.263], [7.143, 6.559, 17.246], [7.108, 3.771, 17.259], [4.421, 0.989, 17.264], [4.445, 12.113, 17.245], [4.471, 9.344, 17.276], [4.466, 6.564, 17.236], [4.434, 3.777, 17.263], [1.745, 0.992, 17.243], [1.768, 12.116, 17.275], [1.801, 9.34, 17.228], [1.791, 6.562, 17.285], [1.761, 3.773, 17.25], [0.418, 2.398, 19.339], [0.418, 13.523, 19.325], [0.449, 10.719, 19.321], [0.458, 7.94, 19.334], [0.43, 5.165, 19.343], [5.775, 2.398, 19.334], [5.781, 13.51, 19.324], [5.798, 10.728, 19.325], [5.799, 7.928, 19.334], [5.783, 5.172, 19.344], [3.085, 2.394, 19.331], [3.1, 13.515, 19.32], [3.125, 10.712, 19.329], [3.131, 7.935, 19.343], [3.113, 5.16, 19.343], [7.1, 1.029, 21.414], [7.133, 12.115, 21.393], [7.143, 9.322, 21.341], [7.132, 6.563, 21.435], [7.112, 3.814, 21.429], [4.436, 1.012, 21.345], [4.452, 12.123, 21.382], [4.484, 9.308, 21.402], [4.446, 6.51, 21.456], [4.43, 3.76, 21.418], [1.751, 1.013, 21.413], [1.777, 12.124, 21.314], [1.799, 9.32, 21.444], [1.78, 6.534, 21.404], [1.752, 3.782, 21.432]]}}], "notes_on_the_results": {"notes": ["the chemical potentials given are in the middle of the range that the two crystals allow; the search could add or remove atoms at those, as if from a reservoir, and the interface energy includes what that gained; had the two crystals been their only source, with pure elements left over, the same cells would give about 0.7 J/m², or less if those elements reacted in turn", "in 1 of its 3 cells the two crystals have mixed, so the interface isn't abrupt: the barrier there is that of the mixed layer found, and not of the contact's own crystal and face, and the interface energy includes the heat of that reaction, as far as this thin cell and short search let it go"]}, "run_times": ["structure search with the learned potential PET-MAD, 5 runs (156 to 231 atoms): 798 to 1,209 s each on 16 vCPUs (AMD EPYC, Intel Xeon).", "r²SCAN relaxation in our DFT code, 2 runs (206 to 231 atoms): 186 to 937 s each on 60 vCPUs (AMD EPYC).", "r²SCAN single point in our DFT code (206 atoms): 306 s on 60 vCPUs (AMD EPYC).", "r²SCAN relaxation in our DFT code (162 atoms): 152 s on 16 vCPUs (AMD EPYC).", "r²SCAN single point in our DFT code, 2 runs (162 to 231 atoms): 197 to 203 s each on 60 vCPUs (AMD EPYC)."]}